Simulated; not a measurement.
{"formula": "TaVW3", "space_group": "Cmcm", "property": "optical response and colour of a metal", "method": {"name": "r²SCAN", "program": "dft", "known_error": "In our tests on 21 metals, its reflectance near 633 nm missed the measured one by 4 percentage points in the median, but by 19 to 28 in copper, TiN and AuAl₂, and in an earlier test by 38 in VN."}, "notes": ["The spectrum is that of independent particles, without local fields or spin–orbit coupling. The free electrons' damping isn't calculated, but taken as 0.1 eV. The transitions between bands are smeared by 0.1 eV, and their lifetimes, which would smooth peaks and dips, are left out.", "A reflectance is a flat surface's at normal incidence, and the colour is that of its mirror reflection in daylight. They and ε are means over polarisations. The film is free-standing and has that mean ε, and the sunlight is AM1.5G. The sphere is far smaller than the wavelength, and a value for a range is a mean over photon energy.", "The lowest plasmon is taken as the first energy at which ε₁ rises through zero with an ε₂ under 2, or under 5 if that zero is sharp. The strongest peak of energy loss can lie far higher. Over 8 eV ε₁ often grazes zero, so the plasmon can be many eV wide, and another zero could have counted. Its energy hasn't been tested against measurement."], "values": {"unscreened_plasma_energy_of_free_electrons_eV": 6.62, "least_unscreened_plasma_energy_over_polarisations_eV": 5.83, "polarisation_of_plasmon_and_onset": "along c", "lowest_plasmon_eV": 15.37, "interband_onset_eV": null, "reflectance_percent": {"450 nm": 54, "550 nm": 56, "633 nm": 58, "650 nm": 59}, "permittivity_at_633_nm": {"ε1": -1.9, "ε2": 25}, "interband_ε2": {"0.5 eV": 75, "0.75 eV": 40, "1 eV": 29, "1.25 eV": 29, "1.5 eV": 29, "2 eV": 24, "3 eV": 20, "5 eV": 21}, "plasmonic_quality_−ε1/ε2_at_633_nm": 0.08, "colour_CIELAB": {"L*": 80, "a*": 1, "b*": 1, "C*": 2}, "sunlight_absorbed_by_an_opaque_piece_percent": 36, "daylight_through_a_10_nm_film_percent": 19, "width_of_hyperbolic_range_eV": 0.0, "absorption_of_a_small_sphere_in_water_um2_per_um3": {"400 to 700 nm": 11, "700 to 1350 nm": 4.4}, "mean_interband_ε2_from_800_to_2500_nm": 36}, "structure": {"cell": {"a": 4.46, "b": 15.723, "c": 4.471}, "sites": [["Ta", "4c", 0, 0.0526, 0.25], ["V", "4c", 0, 0.2491, 0.25], ["W", "4c", 0, 0.4468, 0.25], ["W", "4c", 0, 0.6543, 0.25], ["W", "4c", 0, 0.8469, 0.25]], "relaxed_in": "r²SCAN", "starting_structure": "a calculated one from the Alexandria database"}, "ground_state": {"method": "r²SCAN", "program": "dft", "energy_above_hull_meV_per_atom": 46, "magnetic_order": "none"}, "notes_on_the_results": {"notes": ["The free electrons' plasma energy is 6.62 eV (6.8 along a, 5.8 along b and 7.2 along c). The plasmon is given for light polarised along c, where the crystal conducts best. That polarisation's ε₁ first rises through zero at 2.12 eV, but with an ε₂ of 24 that is too damped to count as a plasmon. The lowest zero that is sharp, or has little loss, is the plasmon at 15.37 eV.", "Up to 8 eV, the mean ε₂ of the transitions between bands has a local peak of 21 at 5.1 eV. For light polarised along c, the ε₂ of the transitions between bands is already over 1 at 0.3 eV, the lowest energy that is looked at, so no onset is given. A clear window, in which it stays under 1 just above the plasmon, is looked for only where the plasmon lies under 5 eV.", "The absorption of a small sphere of it in water has no strong, clear peak between 0.5 and 5 eV, but rises to 25 μm² per μm³ by 5 eV. The sphere's plasmon needs ε₁ near −3.5 and a small ε₂.", "From 3.73 eV to 3.95 eV, ε₁ is negative for one polarisation and positive for another, and that is the widest of several such stretches. But to count as hyperbolic it has to be larger in size than ε₂ in both, and no such range is 0.05 eV wide. Within that stretch it comes nearest at 3.81 eV, where ε is 0.44 + 15i along a, −0.05 + 16i along b and −0.43 + 16i along c."]}, "run_times": {"this_property": ["r²SCAN single point with independent-particle optics (10 atoms, 400 k-points, 100-point k-mesh for the optics, 168 bands, k·p interpolation between the k-points): 2.8 min on 4 vCPUs (AMD EPYC)."]}}